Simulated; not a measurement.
{"material": "amorphous SiO₂/largely crystalline HfO₂ with an oxide layer of 75% Ti and 25% W", "family": "dipole layers between amorphous silica and largely crystalline hafnia", "design": {"dopant": "W", "codopant": "Ti", "share": 75}, "added_cations_1e14_per_cm2": {"Ti": 5.44, "W": 1.81}, "method": "Learned potentials made this structure. NEP89 quenched the two films, and PET-MAD relaxed them, and then, with every mass set to 25 u, melted the middle of the stack at 5000 K, held it at 3200 K for 4.5 ps, cooled it to 1400 K in 9 ps and then to 100 K, and relaxed it. r²SCAN at 500 eV (PAW, Γ point, dipole correction) then relaxed it for up to 12 steps, towards 0.12 eV/Å. Atoms tagged 0 stayed where the potentials put them, and those tagged 2 moved as one body. The undoped stacks' and crystalline oxides' values were calculated beforehand in the DFT code, with the same PAW files. A threshold shift is the vacuum step of a blank, which is the same stack with a layer of HfO₂, less this stack's.", "check_against_measurements": "This method missed its check: for six elements, differences between mean shifts were 0.32 V off, where 0.25 was allowed and predicting no change gives 0.44. That supports a large change's direction, and not its size. The other quantities are unchecked. Measured with Ti alone, in other stacks: about +0.25 V for 1 nm of its oxide (Maeng et al., Applied Physics Letters 96, 082905, 2010). No measured shift was compared for W.", "limits": "There is no silicon channel, gate metal or fixed charge, and the layer was put at the interface by hand. The potentials have no explicit long-range electrostatics. PET-MAD's energies favour large dipoles more than r²SCAN's do, so it probably exaggerates differences between layers. The slab's free faces can set its gap. The melt's height is fixed by an assumed volume for each oxide, which the added thickness mostly repeats.", "note": "This is one small glass. Its step scatters from glass to glass by 0.6 to 1.2 V, depending on the layer, so only the mean of many is a prediction. A state's shares are as the DFT code divides it among the atoms, and another division would give other shares.", "zero_of_the_shifts": "The blank only adds HfO₂ to HfO₂, which should shift nothing, yet its vacuum step lies 0.26 ± 0.05 V from that of the stack with no layer, for an unknown cause. So the zero of these shifts is unsure by about that much, and those from the blank were mostly more negative than the measured ones. This layer's mean shift is negative from the blank and positive from the stack with no layer, so the calculation doesn't show which way it moves a threshold.", "threshold_shift_of_all_cells_V": {"mean": -0.244, "standard_error": 0.078, "cells": 125, "mean_from_the_stack_with_no_layer": 0.011}, "r2SCAN": {"vacuum_step_hafnia_less_silica_eV": -1.44, "slab_gap_eV": 2.794, "highest_filled_state_shares": {"O": 0.95, "Si": 0.0, "Hf": 0.05, "W": 0.0, "Ti": 0.0}, "lowest_empty_state_shares": {"O": 0.2, "Si": 0.0, "Hf": 0.03, "W": 0.02, "Ti": 0.74}, "threshold_shift_V": -0.484, "largest_force_left_eV_per_angstrom": 0.521, "dopants": {"Ti": {"effective_coordination_number": 4.17, "oxygen_bond_angstrom": 1.866, "share_of_its_oxygens_on_Si": 0.21, "share_of_its_oxygens_on_Hf": 0.71}, "W": {"effective_coordination_number": 4.42, "oxygen_bond_angstrom": 1.838, "share_of_its_oxygens_on_Si": 0.2, "share_of_its_oxygens_on_Hf": 0.5}}, "Si_O_Si_bridges": 44, "oxygens_on_one_Si": 8, "O_O_bonds": 0}, "structure_from_the_learned_potentials": {"cell_angstrom": [10.5, 10.5, 29.0], "elements": "O O O O O Si O Si O O O O Si O Si O Si O Si O O O O Si O Si Si Si O Si O O O Si O Si Si O Si Si O O Si O O Si O Si O O O O O O O Si Si O O O O Si O O O O O O Si O O Si O O O O Hf O Hf Hf Hf Hf O O O O O O O Hf O O O O O O Hf O Hf Hf O O O O O O Hf O O O O Hf O Hf O O O Hf O Hf O O O O Hf O O O O O Hf Hf Hf O O Hf Hf O O Hf O Hf Hf Hf O O O O W Ti O Ti Ti O O O O O O Ti O O O W Ti O O O O Ti", "tags": "11101000101010011001111111101001000111111101001000110011101000000100001011211122222121222121112122121111212211212121222222112212221211111211211211111111111111111111111111", "positions_angstrom": [[7.075, 2.722, 13.631], [2.363, 7.904, 9.836], [6.495, 2.247, 16.448], [7.817, 4.798, 7.83], [3.035, 2.781, 11.991], [1.522, 1.25, 6.079], [5.402, 3.393, 7.573], [4.64, 0.647, 6.21], [5.048, 10.151, 15.769], [2.52, 8.545, 5.259], [3.964, 4.457, 9.681], [1.077, 5.396, 6.56], [4.342, 0.553, 9.234], [9.558, 6.74, 7.791], [8.636, 4.002, 6.674], [9.35, 1.125, 9.186], [0.03, 6.236, 12.437], [3.071, 0.876, 5.965], [10.462, 2.067, 8.432], [1.38, 7.034, 12.048], [0.282, 4.699, 11.942], [7.616, 6.575, 9.771], [4.241, 1.997, 9.879], [10.22, 3.842, 10.678], [3.857, 8.13, 11.906], [2.309, 8.2, 11.437], [6.042, 0.157, 11.57], [1.106, 8.886, 5.976], [9.15, 6.892, 11.853], [4.436, 5.568, 5.578], [0.708, 10.421, 5.516], [9.767, 0.146, 11.608], [4.964, 9.688, 5.576], [10.241, 6.297, 6.372], [1.336, 2.779, 5.473], [5.332, 8.023, 12.554], [6.555, 4.007, 12.789], [7.36, 0.914, 11.063], [4.101, 3.276, 10.852], [8.919, 1.217, 10.771], [6.302, 9.316, 12.41], [9.198, 2.726, 11.268], [2.011, 4.146, 6.106], [1.617, 9.618, 11.884], [1.316, 8.785, 7.603], [4.153, 4.334, 8.057], [10.164, 8.893, 13.528], [5.995, 3.208, 6.048], [0.04, 7.7, 5.594], [4.352, 5.691, 7.198], [9.594, 4.975, 9.721], [7.469, 7.34, 19.3], [7.597, 3.036, 5.943], [9.241, 5.176, 5.704], [2.949, 10.272, 9.069], [0.307, 10.155, 12.725], [7.688, 6.324, 11.388], [9.753, 3.099, 7.414], [1.854, 8.002, 15.292], [5.626, 4.54, 5.184], [3.855, 8.33, 7.498], [4.02, 8.399, 5.868], [4.667, 7.1, 5.132], [5.421, 1.825, 5.444], [1.115, 1.322, 7.624], [5.24, 10.186, 10.258], [2.792, 3.655, 7.459], [5.012, 0.698, 7.794], [2.661, 8.774, 8.52], [3.067, 4.83, 5.064], [5.444, 3.66, 11.665], [8.626, 5.834, 8.759], [5.059, 7.801, 14.141], [8.423, 5.348, 17.572], [2.284, 1.998, 23.935], [2.231, 3.134, 19.619], [3.866, 9.554, 19.8], [7.463, 3.076, 18.544], [7.534, 8.395, 23.508], [2.282, 5.809, 22.413], [0.534, 8.396, 23.511], [0.534, 3.145, 23.51], [7.534, 6.922, 22.12], [7.028, 8.889, 17.515], [0.533, 9.647, 21.926], [6.265, 6.893, 11.896], [0.534, 1.674, 22.12], [5.785, 7.25, 23.934], [0.534, 4.397, 21.928], [5.848, 6.567, 18.392], [9.282, 9.689, 23.881], [2.09, 8.31, 20.21], [2.44, 5.608, 20.337], [9.951, 3.066, 19.562], [9.283, 1.998, 23.934], [2.076, 0.736, 16.322], [4.034, 8.395, 23.511], [7.533, 1.672, 22.12], [5.834, 1.564, 18.585], [5.783, 5.809, 22.412], [7.597, 0.504, 18.457], [9.302, 0.234, 20.277], [5.571, 5.468, 20.034], [9.656, 8.489, 19.112], [2.283, 7.248, 23.936], [5.809, 10.296, 20.094], [5.783, 0.56, 22.41], [9.284, 7.248, 23.936], [4.302, 2.894, 17.919], [4.472, 7.758, 19.205], [4.032, 4.395, 21.929], [0.623, 9.687, 19.805], [7.533, 9.646, 21.924], [2.465, 6.996, 18.707], [4.032, 9.645, 21.927], [3.674, 5.348, 15.3], [2.281, 9.69, 23.884], [2.283, 0.56, 22.411], [0.534, 6.923, 22.121], [9.284, 0.56, 22.409], [5.783, 1.999, 23.935], [5.783, 4.441, 23.886], [5.933, 5.049, 16.821], [7.257, 7.257, 15.287], [7.533, 3.144, 23.511], [4.034, 1.673, 22.121], [9.478, 5.768, 20.228], [4.033, 6.922, 22.124], [7.531, 4.396, 21.927], [2.28, 4.44, 23.887], [4.106, 4.087, 19.848], [9.284, 5.809, 22.411], [7.722, 9.393, 19.688], [5.351, 2.547, 20.168], [3.649, 5.386, 18.072], [6.138, 1.36, 14.75], [2.418, 1.664, 18.238], [9.283, 4.438, 23.884], [2.33, 0.425, 20.192], [3.151, 9.564, 15.95], [5.784, 9.69, 23.883], [0.656, 4.523, 19.859], [9.245, 1.66, 18.507], [4.034, 3.144, 23.512], [7.707, 4.806, 11.962], [10.264, 9.739, 15.883], [4.983, 7.581, 16.589], [2.426, 8.825, 17.778], [6.504, 8.767, 15.841], [3.554, 4.081, 16.635], [0.691, 6.04, 18.408], [0.283, 0.905, 15.695], [5.281, 6.141, 15.152], [10.402, 6.374, 14.079], [2.012, 3.288, 16.869], [3.034, 10.402, 14.05], [0.55, 0.693, 18.36], [4.078, 0.406, 18.239], [4.232, 2.309, 14.778], [7.419, 3.907, 17.01], [5.982, 5.029, 13.925], [7.344, 10.154, 14.955], [9.841, 7.33, 16.6], [0.086, 7.933, 15.135], [9.266, 6.624, 18.632], [9.543, 2.036, 16.524], [5.178, 1.026, 12.677], [0.529, 0.87, 13.83], [0.652, 2.956, 9.655], [3.463, 1.503, 13.372]]}, "structure_after_r2SCAN": {"cell_angstrom": [10.5, 10.5, 29.0], "elements": "O O O O O Si O Si O O O O Si O Si O Si O Si O O O O Si O Si Si Si O Si O O O Si O Si Si O Si Si O O Si O O Si O Si O O O O O O O Si Si O O O O Si O O O O O O Si O O Si O O O O Hf O Hf Hf Hf Hf O O O O O O O Hf O O O O O O Hf O Hf Hf O O O O O O Hf O O O O Hf O Hf O O O Hf O Hf O O O O Hf O O O O O Hf Hf Hf O O Hf Hf O O Hf O Hf Hf Hf O O O O W Ti O Ti Ti O O O O O O Ti O O O W Ti O O O O Ti", "tags": "11101000101010011001111111101001000111111101001000110011101000000100001011211122222121222121112122121111212211212121222222112212221211111211211211111111111111111111111111", "positions_angstrom": [[7.412, 2.787, 13.524], [2.459, 7.817, 9.778], [7.046, 2.196, 16.338], [7.817, 4.798, 7.83], [3.244, 2.894, 12.03], [1.522, 1.25, 6.079], [5.402, 3.393, 7.573], [4.64, 0.647, 6.21], [5.627, 9.956, 15.555], [2.52, 8.545, 5.259], [4.042, 4.463, 9.681], [1.077, 5.396, 6.56], [4.384, 0.54, 9.255], [9.558, 6.74, 7.791], [8.636, 4.002, 6.674], [9.377, 1.072, 9.119], [0.191, 6.14, 12.36], [3.071, 0.876, 5.965], [10.462, 2.067, 8.432], [1.585, 6.831, 11.962], [0.334, 4.59, 11.895], [7.682, 6.653, 9.759], [4.37, 1.982, 9.94], [10.196, 3.799, 10.642], [4.009, 7.943, 11.841], [2.46, 8.036, 11.383], [6.141, 0.114, 11.556], [1.106, 8.886, 5.976], [9.383, 6.911, 11.733], [4.436, 5.568, 5.578], [0.708, 10.421, 5.516], [10.086, 0.197, 11.498], [4.964, 9.688, 5.576], [10.241, 6.297, 6.372], [1.336, 2.779, 5.473], [5.421, 7.957, 12.6], [6.831, 4.051, 12.707], [7.555, 0.624, 11.034], [4.285, 3.32, 10.846], [9.047, 1.129, 10.715], [6.232, 9.356, 12.554], [9.151, 2.674, 11.177], [2.011, 4.146, 6.106], [1.8, 9.44, 11.844], [1.316, 8.785, 7.603], [4.153, 4.334, 8.057], [10.228, 8.872, 13.397], [5.995, 3.208, 6.048], [0.04, 7.7, 5.594], [4.352, 5.691, 7.198], [9.602, 4.949, 9.69], [7.965, 7.425, 19.28], [7.597, 3.036, 5.943], [9.241, 5.176, 5.704], [2.977, 10.264, 9.106], [0.52, 10.066, 12.638], [7.886, 6.402, 11.357], [9.753, 3.099, 7.414], [1.985, 8.098, 14.704], [5.626, 4.54, 5.184], [3.855, 8.33, 7.498], [4.02, 8.399, 5.868], [4.667, 7.1, 5.132], [5.421, 1.825, 5.444], [1.115, 1.322, 7.624], [5.282, 10.162, 10.28], [2.792, 3.655, 7.459], [5.012, 0.698, 7.794], [2.661, 8.774, 8.52], [3.067, 4.83, 5.064], [5.642, 3.75, 11.634], [8.626, 5.834, 8.759], [5.089, 7.66, 14.17], [8.552, 5.548, 17.603], [2.905, 1.873, 23.861], [2.786, 2.986, 19.502], [4.529, 9.381, 19.765], [7.993, 3.038, 18.407], [8.155, 8.27, 23.434], [2.903, 5.684, 22.339], [1.154, 8.271, 23.437], [1.155, 3.02, 23.436], [8.155, 6.797, 22.046], [8.149, 8.934, 17.239], [1.154, 9.522, 21.852], [6.514, 6.971, 11.972], [1.155, 1.549, 22.047], [6.405, 7.125, 23.86], [1.155, 4.272, 21.854], [6.608, 6.338, 18.339], [9.902, 9.564, 23.808], [2.661, 8.276, 19.698], [3.058, 5.492, 20.247], [10.521, 3.08, 19.27], [9.903, 1.873, 23.86], [2.614, 0.37, 16.184], [4.655, 8.27, 23.438], [8.153, 1.548, 22.046], [6.377, 1.467, 18.556], [6.404, 5.684, 22.338], [8.159, 0.49, 18.419], [9.902, 0.207, 20.214], [6.164, 5.337, 19.983], [10.245, 8.402, 19.112], [2.904, 7.124, 23.863], [6.422, 10.232, 20.066], [6.403, 0.435, 22.336], [9.904, 7.123, 23.862], [4.844, 2.68, 17.839], [5.089, 7.655, 19.004], [4.652, 4.27, 21.855], [1.181, 9.649, 19.769], [8.154, 9.521, 21.85], [3.132, 6.804, 18.385], [4.652, 9.52, 21.853], [4.016, 5.285, 15.316], [2.902, 9.565, 23.811], [2.903, 0.435, 22.337], [1.154, 6.798, 22.047], [9.904, 0.435, 22.335], [6.404, 1.874, 23.861], [6.403, 4.316, 23.813], [6.323, 4.74, 16.664], [8.256, 7.798, 14.695], [8.154, 3.02, 23.437], [4.654, 1.548, 22.048], [10.066, 5.716, 20.124], [4.654, 6.796, 22.05], [8.152, 4.271, 21.853], [2.901, 4.315, 23.813], [4.648, 3.979, 19.758], [9.904, 5.684, 22.338], [8.327, 9.37, 19.639], [5.943, 2.464, 20.108], [4.233, 5.129, 17.976], [6.584, 1.372, 14.644], [3.022, 1.479, 18.13], [9.904, 4.313, 23.81], [2.936, 0.285, 20.148], [3.682, 9.319, 15.401], [6.404, 9.566, 23.81], [1.268, 4.45, 19.77], [9.839, 1.584, 18.358], [4.654, 3.019, 23.438], [7.931, 4.855, 11.841], [10.559, 9.629, 15.839], [6.22, 7.34, 16.466], [3.339, 8.082, 16.916], [7.344, 8.9, 15.706], [4.125, 3.788, 16.442], [1.258, 5.89, 18.307], [0.794, 0.713, 15.618], [5.594, 6.062, 15.157], [10.545, 6.251, 13.981], [2.583, 3.019, 16.738], [3.506, 10.49, 13.672], [1.135, 0.569, 18.27], [4.646, 0.198, 18.204], [4.643, 2.372, 14.863], [7.887, 3.826, 16.88], [6.395, 5.099, 13.89], [7.952, 10.449, 14.853], [10.439, 7.165, 16.58], [0.247, 7.868, 14.958], [9.872, 6.604, 18.526], [10.162, 1.935, 16.414], [5.51, 1.23, 12.587], [0.887, 0.719, 13.762], [0.662, 2.924, 9.651], [3.835, 1.674, 13.349]]}, "run_times": ["melt and quench of 2 cells with the learned potential PET-MAD, 64 runs (170 atoms): 3,708 to 6,446 s each on 4 vCPUs (AMD EPYC).", "r²SCAN relaxation, 128 runs (170 atoms): 111 to 1,023 s each on 16 vCPUs (AMD EPYC, Intel Xeon).", "HSE06 single point, 4 runs (170 atoms): 633 to 946 s each on 16 vCPUs (AMD EPYC, Intel Xeon)."]}